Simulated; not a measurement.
{"formula": "Ti2Mo", "space_group": "Pnma", "property": "optical response and colour of a metal", "method": {"name": "r²SCAN", "program": "dft", "known_error": "In our tests on 21 metals, its reflectance near 633 nm missed the measured one by 4 percentage points in the median, but by 19 to 28 in copper, TiN and AuAl₂, and in an earlier test by 38 in VN."}, "notes": ["The spectrum is that of independent particles, without local fields or spin–orbit coupling. The free electrons' damping isn't calculated, but taken as 0.1 eV. The transitions between bands are smeared by 0.1 eV, and their lifetimes, which would smooth peaks and dips, are left out.", "A reflectance is a flat surface's at normal incidence, and the colour is that of its mirror reflection in daylight. They and ε are means over polarisations. The film is free-standing and has that mean ε, and the sunlight is AM1.5G. The sphere is far smaller than the wavelength, and a value for a range is a mean over photon energy. The dip is the lowest clear local minimum from 390 to 750 nm, and its place is only rough.", "The lowest plasmon is taken as the first energy at which ε₁ rises through zero with an ε₂ under 2, or under 5 if that zero is sharp. The strongest peak of energy loss can lie far higher. Over 8 eV ε₁ often grazes zero, so the plasmon can be many eV wide, and another zero could have counted. Its energy hasn't been tested against measurement."], "structure": {"cell": {"a": 5.46, "b": 4.473, "c": 8.047}, "sites": [["Ti", "4c", 0.0439, 0.25, 0.2226], ["Ti", "4c", 0.1715, 0.25, 0.5609], ["Mo", "4c", 0.1737, 0.25, 0.8978]], "relaxed_in": "r²SCAN", "starting_structure": "a calculated one from the Alexandria database"}, "values": {"unscreened_plasma_energy_of_free_electrons_eV": 2.89, "least_unscreened_plasma_energy_over_polarisations_eV": 2.69, "polarisation_of_plasmon_and_onset": "none, as they are those of the mean ε", "lowest_plasmon_eV": 10.15, "interband_onset_eV": null, "reflectance_percent": {"450 nm": 57, "550 nm": 57, "633 nm": 60, "650 nm": 60}, "permittivity_at_633_nm": {"ε1": 0.64, "ε2": 30}, "dip_in_reflectance": {"wavelength_nm": 450, "reflectance_percent": 57}, "interband_ε2": {"0.5 eV": 76, "0.75 eV": 69, "1 eV": 46, "1.25 eV": 40, "1.5 eV": 40, "2 eV": 29, "3 eV": 24, "5 eV": 9.2}, "colour_CIELAB": {"L*": 81, "a*": 1, "b*": 1, "C*": 1}, "sunlight_absorbed_by_an_opaque_piece_percent": 38, "daylight_through_a_10_nm_film_percent": 15, "width_of_hyperbolic_range_eV": 0.0, "absorption_of_a_small_sphere_in_water_um2_per_um3": {"400 to 700 nm": 9.7, "700 to 1350 nm": 3.5}, "mean_interband_ε2_from_800_to_2500_nm": 52}, "ground_state": {"method": "r²SCAN", "program": "dft", "energy_above_hull_meV_per_atom": 40, "magnetic_order": "none"}, "notes_on_the_results": {"notes": ["The free electrons' plasma energy is 2.89 eV (3.0 along a, 3.0 along b and 2.7 along c). The mean ε₁ first rises through zero at 0.51 eV, but with an ε₂ of 82 that is too damped to count as a plasmon. The lowest zero that is sharp, or has little loss, is the plasmon at 10.15 eV.", "Up to 8 eV, the mean ε₂ of the transitions between bands has a local peak of 3.6 at 7.6 eV. It is already over 1 at 0.3 eV, the lowest energy that is looked at, so no onset is given. A clear window, in which it stays under 1 just above the plasmon, is looked for only where the plasmon lies under 5 eV.", "At 633 nm, by axis, ε is 4.4 + 28i along a, −2.8 + 31i along b and 0.27 + 30i along c. Depending on the polarisation, it reflects 57% along a, 62% along b and 60% along c, a contrast of 5 points.", "The absorption of a small sphere of it in water has no strong, clear peak between 0.5 and 5 eV, but rises to 40 μm² per μm³ by 5 eV. The sphere's plasmon needs ε₁ near −3.5 and a small ε₂.", "From 0.92 eV to 1.38 eV, ε₁ is negative for one polarisation and positive for another, and that is the widest of several such stretches. But to count as hyperbolic it has to be larger in size than ε₂ in both, and no such range is 0.05 eV wide. Within that stretch it comes nearest at 1.03 eV, where ε is −6.1 + 51i along a, 3.4 + 44i along b and 5.6 + 40i along c.", "The remaining notes are on the crystal's structure and ground state.", "The crystal lies 40 meV per atom above another structure of this formula, one built by analogy with a form of TiTaMo, in space group C2/m."]}, "run_times": {"this_property": ["r²SCAN single point with independent-particle optics (12 atoms, 320 k-points, 160-point k-mesh for the optics, 197 bands, k·p interpolation between the k-points): 3.4 min on 4 vCPUs (Intel Xeon)."]}}